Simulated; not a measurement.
{"formula": "Ca2Mn2O2SeS", "space_group": "Cm", "property": "effective masses", "method": {"name": "r²SCAN without spin–orbit coupling or phonons, as the bare bands' conductivity masses, averaged over each edge's carriers at 300 K", "program": "The DFT code and BoltzTraP2 26.3.1", "known_error": "We have no test on magnets or on bands as narrow as its holes', whose masses depend strongly on the functional, and whose real carriers often hop as small polarons."}, "notes": ["A carrier's mass is the harmonic mean over directions.", "The distance to the next band is the least at one k-point, among the states within 0.1 eV of the edge.", "The masses are averaged over magnetic domains.", "The moments are held in their order, which a real crystal may have lost at 300 K. Another order, even of nearly the same energy, can halve or double a heavy mass.", "The remaining notes are on the crystal's structure and ground state.", "r²SCAN can choose the wrong magnetic order, or give one to a crystal that really has none."], "caution": "Some of these results are doubtful; see the notes after them.", "values": {"electron_mass_mₑ": 0.88, "electron_masses_by_direction_mₑ": {"at 28° from [10−1]": 0.61, "along b": 0.84, "at 15° from [101]": 1.7}, "electron_density_of_states_mass_mₑ": 0.82, "effective_density_of_conduction_states_at_300_K_per_cm3": 1.9e+19, "distance_to_the_next_conduction_band_of_its_spin_eV": 0.2, "hole_mass_mₑ": 3.2, "hole_masses_by_direction_mₑ": {"at 3° from the normal to the bc plane": 2.2, "at 3° from c": 3.5, "along b": 4.9}, "hole_density_of_states_mass_mₑ": 4.2, "effective_density_of_valence_states_at_300_K_per_cm3": 2.2e+20, "distance_to_the_next_valence_band_of_its_spin_eV": 0.13}, "structure": {"cell": {"a": 13.447, "b": 3.821, "c": 5.857, "beta": 89.86}, "sites": [["Ca", "2a", 0, 0, 0], ["Ca", "2a", 0.3273, 0, 0.4977], ["Mn", "2a", 0.6029, 0, 0.596], ["Mn", "2a", 0.711, 0, 0.115], ["O", "2a", 0.5892, 0, 0.9367], ["O", "2a", 0.7339, 0, 0.4481], ["Se", "2a", 0.3263, 0, 0.9927], ["S", "2a", -0.0029, 0, 0.4937]], "relaxed_in": "r²SCAN", "starting_structure": "a calculated one from the Open Quantum Materials Database"}, "ground_state": {"method": "r²SCAN", "program": "dft", "energy_above_hull_meV_per_atom": 0, "magnetic_order": "antiferromagnetic"}, "notes_on_the_results": {"notes": ["HSE06 puts a band edge in another valley, so the masses may differ from these.", "The magnetic cell is twice as large as the crystal's primitive cell. That folds the bands, so the next band can be the same one, brought from another wavevector.", "The remaining notes are on the crystal's structure and ground state.", "Without a U, the gap in r²SCAN of a compound with moments on an open d shell can be several times too narrow."]}, "run_times": {"this_property": ["r²SCAN single point with band energies, 6 runs (16 atoms, 144 k-points, spin-polarised): from 36 s (bands at 1 k-point) to 2.4 min (bands at 320 k-points) on 16 vCPUs, summing to 8.7 min.", "BoltzTraP2, band interpolation and Boltzmann transport (16 atoms, 16 bands, 626 irreducible k-points): 10 s on 4 vCPUs (AMD EPYC).", "Together these used 2.3 vCPU-hours."]}}